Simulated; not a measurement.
{"formula": "Ta3AlC2", "space_group": "P6_3/mmc", "property": "Seebeck coefficient against doping and temperature", "of": {"carriers": "holes"}, "method": {"name": "Boltzmann equation at a constant relaxation time, on r²SCAN's bands with spin–orbit coupling", "program": "The DFT code and BoltzTraP2 26.3.1", "known_error": "In our tests on six undoped semimetals at 300 K, it had the wrong sign in four, and missed the measured coefficients by 9 to 177 μV/K. Our only test on a doped crystal whose bands overlap by over 0.1 eV in r²SCAN was Cu₃SbSe₄, which is really a semiconductor, and there it missed measured coefficients by up to 340 μV/K. Our checks add no k-points between the lines that a note describes, so a value can occasionally be off by several times what they show, above all where many bands cross near an edge, as in a supercell."}, "notes": ["Each mass is that of one parabolic band with as many holes and the same conductivity or Seebeck coefficient. Those are of the holes alone, and count the undoped crystal's own among them.", "The values without an axis are for grains of all orientations side by side.", "While one sign of carrier conducts, the coefficient depends on how the relaxation time changes with energy, and not on its length. The second set of values has scattering in proportion to the density of states, which in doped crystals missed measurements by more, nearly always falling short, and sometimes had the wrong sign. Among undoped semimetals it had the measured sign in CoSi, NbP, NbAs and TaAs, but on r²SCAN's bands not in Fe₂VAl.", "Doping only moves the Fermi level in the static crystal's bands, which is crude at 10²¹ per cm³. Phonon drag and polarons are left out, and whether the crystal can be so doped or so heated isn't calculated."], "caution": "Some of these results are doubtful; see the notes after them.", "structure": {"cell": {"a": 3.087, "c": 19.203}, "sites": [["Ta", "2a", 0, 0, 0], ["Ta", "4f", "1/3", "2/3", 0.1342], ["Al", "2b", 0, 0, 0.25], ["C", "4f", "1/3", "2/3", 0.5682]], "relaxed_in": "r²SCAN", "starting_structure": "a measured one from the Crystallography Open Database"}, "values": {"net_doping_per_cm3": [1e+18, 1e+19, 1e+20, 1e+21], "seebeck_coefficient_microvolt_per_K": {"300 K": [-14, -12, 4, 41], "600 K": [-15, -13, 2, 69], "900 K": [-14, -13, -3, 66]}, "seebeck_coefficient_with_scattering_by_density_of_states_microvolt_per_K": {"300 K": [-5, -4, 0, -8], "600 K": [-3, -3, -2, -11], "900 K": [-8, -8, -8, -13]}, "seebeck_coefficient_by_axis_microvolt_per_K": {"a": {"300 K": [-21, -19, -2, 44], "600 K": [-21, -19, -3, 75], "900 K": [-17, -16, -5, 73]}, "c": {"300 K": [4, 5, 18, 34], "600 K": [0, 2, 15, 53], "900 K": [-7, -6, 2, 47]}}, "conductivity_over_relaxation_time_1e18_per_ohm_m_s": {"300 K": [33, 33, 32, 70], "600 K": [42, 42, 42, 66], "900 K": [54, 54, 54, 66]}, "conductivity_over_relaxation_time_by_axis_1e18_per_ohm_m_s": {"a": {"300 K": [35, 35, 34, 73], "600 K": [45, 45, 44, 70], "900 K": [59, 59, 59, 72]}, "c": {"300 K": [28, 28, 29, 63], "600 K": [36, 36, 36, 58], "900 K": [45, 45, 45, 55]}}, "undoped_seebeck_coefficient_microvolt_per_K": {"300 K": -14, "600 K": -15, "900 K": -14}, "undoped_seebeck_coefficient_with_scattering_by_density_of_states_microvolt_per_K": {"300 K": -5, "600 K": -3, "900 K": -8}, "undoped_seebeck_coefficient_by_axis_microvolt_per_K": {"a": {"300 K": -21, "600 K": -21, "900 K": -17}, "c": {"300 K": 3, "600 K": 0, "900 K": -7}}, "undoped_conductivity_over_relaxation_time_1e18_per_ohm_m_s": {"300 K": 33, "600 K": 42, "900 K": 54}, "undoped_conductivity_over_relaxation_time_by_axis_1e18_per_ohm_m_s": {"a": {"300 K": 35, "600 K": 45, "900 K": 59}, "c": {"300 K": 28, "600 K": 36, "900 K": 45}}, "undoped_carriers_of_each_sign_per_cm3": {"300 K": 1.3e+20, "600 K": 2.1e+20, "900 K": 3.7e+20}, "fermi_level_below_the_valence_band_top_eV": {"300 K": [0.13, 0.14, 0.16, 0.32], "600 K": [0.14, 0.14, 0.15, 0.29], "900 K": [0.13, 0.13, 0.15, 0.26]}, "conductivity_mass_in_electron_masses": {"300 K": [0.25, 0.25, 0.26, 0.4], "600 K": [0.31, 0.31, 0.32, 0.45], "900 K": [0.42, 0.42, 0.43, 0.54]}, "seebeck_mass_in_electron_masses": {"300 K": [0.83, 0.84, 0.92, 1.4], "600 K": [1.0, 1.0, 1.1, 1.5], "900 K": [1.3, 1.3, 1.3, 1.6]}, "highest_power_factor_over_relaxation_time_1e10_W_per_m_K2_s": {"300 K": 12, "600 K": 31, "900 K": 29}, "doping_at_that_power_factor_per_cm3": {"300 K": 1e+21, "600 K": 1e+21, "900 K": 1e+21}, "seebeck_coefficient_at_that_power_factor_microvolt_per_K": {"300 K": 41, "600 K": 69, "900 K": 66}, "overlap_of_these_bands_eV": 0.25}, "ground_state": {"method": "r²SCAN", "program": "dft", "energy_above_hull_meV_per_atom": 0, "magnetic_order": "none"}, "notes_on_the_results": {"notes": ["The undoped crystal's own electrons and holes change the coefficient by 10 μV/K or more up to 10²⁰ per cm³ at 300 K, up to 10²¹ at 600 K and up to 10²¹ at 900 K, and the second set's often at heavier doping and lower temperature too. Those values, of which some even have their sign reversed, hang on the overlap, and on giving electrons and holes the same relaxation time. r²SCAN can close a real gap. HSE06 gives these bands no gap.", "The bands have an overlap of 0.25 eV, against an overlap of 0.41 eV without spin–orbit coupling. A narrow gap or an overlap can change much with the method, and these results with it.", "The sums count the calculated bands' states within 1.2 eV of the band edges, with BoltzTraP2's limit on the Fermi function's argument (fd._FD_XMAX) set to 60. For the second set, our script finds the mean squared velocity at each energy in bins of 0.005 meV, on up to eight randomly shifted k-meshes.", "BoltzTraP2 interpolated the bands from 1,397 k-points that symmetry leaves distinct, and misses further points near the edges by about 2 meV. The crystal's lattice planes lie up to 19.2 Å apart, so each k-point near a band edge was put on a line of 16 across the zone, at right angles to those planes. As a check, the sums were repeated with lines of half as many, and with a Fourier series that is smoother from one line to the next, and on a coarser mesh of the interpolated bands, each time with other random shifts. That changes the given tables of Seebeck coefficients and conductivities by 1% or less, with a coefficient's size taken as at least 86 μV/K and at most 500.", "If the real crystal has a gap, even HSE06 may leave it too narrow or closed, since the structure was relaxed without one, which can move the bonds that set it.", "The undoped values hang on the overlap, and the coefficient above all on the assumption that electrons and holes have the same relaxation time.", "The highest power factor is sought among the dopings of 10¹⁷ to 10²¹ per cm³ that give the coefficient the carriers' own sign, and leave the Fermi level within 0.5 eV of the overlap. At 300, 600 and 900 K it is still rising at one of those limits. At 300, 600 and 900 K its coefficient is under 100 μV/K in size, so the carriers' own conduction of heat would leave a poor thermoelectric."]}, "run_times": {"this_property": ["r²SCAN+SOC single point with band energies, 8 runs (12 atoms, 507 k-points): from 61 s (bands at 38 k-points) to 4.0 min (bands at 196 k-points) on 16 vCPUs, summing to 16 min.", "BoltzTraP2, band interpolation and Boltzmann transport, 4 runs (12 atoms, 12 bands): from 53 s (1,085 irreducible k-points) to 1.9 min (1,397 irreducible k-points) on 4 vCPUs (AMD EPYC), summing to 5.2 min.", "Together these used 4.5 vCPU-hours."]}}